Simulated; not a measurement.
{"formula": "Ti2Fe3Ir", "space_group": "P6_3/mmc", "property": "orbital make-up of the electronic states", "method": {"name": "r²SCAN, with Löwdin's projections of the states", "program": "our DFT code", "known_error": "In our tests on 61 crystals, our DFT code and VASP agreed within 0.05 eV on a centre and 1 point on a share nine times in ten, but another choice of orbitals often changes a share by 10 to 60% of itself, and typically moves a centre by 0.1 eV, or by 0.3 for an early metal's d and 0.7 for a metal's p."}, "notes": ["Our DFT code projects the states on free atoms' orbitals, made orthogonal by Löwdin's method, and our own script averages over energy, so counts and shares are approximate.", "A shell's centre is the mean energy of the middle 80% of its filled states, over all its element's atoms, and its marks are the means around their 10% and 90% points. Its count includes its share of the bonds, so a formally empty shell has one too.", "Energies are from the Fermi level, and states are counted down to −12 eV, or −17 for Ti 3d. A shell may have gaps between its marks, so its centre is a mean and needn't be a level. Weight in a distant band can pull a mark far out, and the centre too.", "Densities of states are of both spins, and are converged to about 5%, except beside narrow peaks and in dips. Those at the Fermi level are averaged over about 0.1 eV, so beside a steep edge they take in its tail.", "The rest of the states lies in shells that aren't named, such as most elements' outer s, or in no orbital, as between the atoms. Most metals' empty p shells aren't projected on, so their neighbours' counts and shares take in part of that weight.", "These states are calculated without spin–orbit coupling, which would split Ir 5d.", "The remaining notes are on the crystal's structure and ground state.", "r²SCAN puts the magnetic metals Cr, Fe and Co too low in energy beside many of their compounds, so one that has been made can seem unstable, most of all where that element is among its competing phases.", "r²SCAN can give a metal moments that are too large, or that the real one lacks, and can choose the wrong order."], "structure": {"cell": {"a": 4.843, "c": 8.204}, "sites": [["Ti", "4f", "1/3", "2/3", 0.0578], ["Fe", "6h", 0.8288, 0.6576, 0.25], ["Ir", "2a", 0, 0, 0]], "relaxed_in": "r²SCAN", "starting_structure": "a calculated one from the Alexandria database"}, "values": {"filled_shells": {"Ti 3d": {"electrons_per_atom": 2.9, "centre_eV": -2.14, "lower_mark_eV": -4.7, "upper_mark_eV": -0.4}, "Fe 3d": {"electrons_per_atom": 6.7, "centre_eV": -2.86, "lower_mark_eV": -4.9, "upper_mark_eV": -1.0}, "Ir 5d": {"electrons_per_atom": 8.0, "centre_eV": -3.88, "lower_mark_eV": -5.4, "upper_mark_eV": -1.5}}, "states_at_the_fermi_level_per_eV_per_atom": 0.91, "mean_states_per_eV_per_atom_in_ranges_from_the_fermi_level": {"−1.5 to 0 eV": 0.82, "−0.3 to 0 eV": 0.74, "0 to 0.3 eV": 1.09, "0 to 1.5 eV": 1.17}, "shares_at_the_fermi_level_percent": {"Ti 3d": 39, "Fe 3d": 38, "Ir 5d": 12, "the rest": 11}, "states_at_the_fermi_level_per_eV_per_atom_of_its_element": {"Ti 3d": 1.07, "Fe 3d": 0.69, "Ir 5d": 0.63}}, "ground_state": {"method": "r²SCAN", "program": "our DFT code", "energy_above_hull_meV_per_atom": 94, "magnetic_order": "ferrimagnetic"}, "notes_on_the_results": {"notes": ["Within 1.5 eV of the Fermi level the density of states, per eV and atom and averaged over about 0.1 eV, is highest (1.45) at +1.05 eV. Within 1.5 eV of the Fermi level it is lowest (0.57) at −0.80 eV."]}, "run_times": {"this_property": ["Our DFT code, r²SCAN single point with density of states (12 atoms, 405 k-points, 2,048-point k-mesh for the density of states, spin-polarised): 30 s on 16 vCPUs (AMD EPYC)."]}}